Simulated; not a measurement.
{"formula": "Sc2Fe3Sn", "space_group": "P6_3/mmc", "property": "Mössbauer parameters", "of": {"nucleus": "119Sn"}, "method": {"name": "r²SCAN", "program": "dft", "known_error": "In our tests its isomer shifts missed 27 measured ones by 0.12 mm/s on average, and its splittings were typically a quarter off, and too large for tin(II)."}, "notes": ["The parameters are for atoms at rest. Velocities are for the γ ray of 23.87 keV. The splitting has the sign of eQVzz, for the excited level's tabulated quadrupole moment Q of −132 mb (Stone, IAEA, INDC(NDS)-0833, 2021).", "The hyperfine field rests on the calculated magnetic order, leaves out its orbital and dipolar parts, and isn't given as a value. At Sb in Pd₂MnSb it was 15% too large (Phys. Rev. C 13, OSTI 7362589).", "The isomer shift is against CaSnO₃ or SnO₂, from the density at the nucleus by a straight line that is fitted to the measured shifts of 27 sites. How well it ranks similar crystals hasn't been tested.", "Spin–orbit coupling is left out, which can move the gradients at and beside Sn. In our tests it moved some heavy elements' by next to nothing, and Bi's in Bi₂Se₃ by over half.", "The gradients are those of the magnetic state, whose order, uneven filling of the orbitals or slight distortion can give a site a gradient or an asymmetry that the structure's symmetry forbids.", "The remaining notes are on the crystal's structure and ground state.", "r²SCAN puts the magnetic metals Cr, Fe and Co too low in energy beside many of their compounds, so one that has been made can seem unstable, most of all where that element is among its competing phases.", "r²SCAN can give a metal moments that are too large, or that the real one lacks, and can choose the wrong order."], "values": {"sites": {"Sn": {"isomer_shift_mm_per_s": 1.52, "quadrupole_splitting_mm_per_s": 0.46, "Vzz_1e21_V_per_m2": -5.57, "asymmetry": 0, "Vzz_axis": "along c", "contact_hyperfine_field_T": null}}}, "structure": {"cell": {"a": 5.181, "c": 8.512}, "sites": [["Sc", "4f", "1/3", "2/3", 0.0654], ["Fe", "6h", 0.8212, 0.6424, 0.25], ["Sn", "2a", 0, 0, 0]], "relaxed_in": "r²SCAN", "starting_structure": "a calculated one from the Alexandria database"}, "ground_state": {"method": "r²SCAN", "program": "dft", "energy_above_hull_meV_per_atom": 93, "magnetic_order": "antiferromagnetic"}, "notes_on_the_results": {"notes": ["At Sn the calculation gives a contact hyperfine field of zero.", "By Löwdin's projections, Sn's valence shell holds 1.41 s and 3.59 p electrons, of which the p orbital along the axis of Vzz holds 1.23 electrons, and the two across it 1.18 each on average. These counts move charge from anions to cations, so they compare only between sites with like neighbours, and to about 0.03 electron. In our tests an imbalance of under 0.2 electron followed the gradient poorly. In a few test crystals an s electron was worth about +3.6 mm/s of shift, and a p electron −0.4."]}, "run_times": {"this_property": ["r²SCAN single point with electric field gradients, 2 runs (12 atoms, spin-polarised): 33 s (600 k-points) and 47 s (1,152 k-points) on 16 vCPUs (AMD EPYC).", "r²SCAN single point (12 atoms, 600 k-points, spin-polarised): 45 s on 16 vCPUs (AMD EPYC).", "Together these used 33 vCPU-minutes."]}}